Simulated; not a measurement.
{"formula": "BiTi8O7", "space_group": "Cmmm", "property": "a calculation that gave no result", "of": {"calculation": "a search for hops in a learned potential", "settings": {"ion": "O", "by": "vacancy"}}, "method": {"name": "a search for hops in a learned potential, for the crystal as relaxed in r²SCAN", "program": "UPET 0.3.1, and the DFT code"}, "notes": ["The remaining notes are on the crystal's structure and ground state.", "Without a U, r²SCAN can turn an insulating oxide or halide with moments into a metal."], "caution": "The crystal's structure or ground state is in some doubt; see the notes after the results.", "structure": {"cell": {"a": 7.791, "b": 16.871, "c": 3.021}, "sites": [["Bi", "2a", 0, 0, 0], ["Ti", "4h", 0.328, 0, 0.5], ["Ti", "4j", 0, 0.2957, 0.5], ["Ti", "8p", 0.184, 0.1713, 0], ["O", "2b", 0.5, 0, 0], ["O", "4j", 0, 0.1778, 0.5], ["O", "8q", 0.1777, 0.3795, 0.5]], "relaxed_in": "r²SCAN", "starting_structure": "a calculated one from the Materials Project"}, "ground_state": {"method": "r²SCAN", "program": "dft", "energy_above_hull_meV_per_atom": 28, "magnetic_order": "ferromagnetic", "kind_of_order_is_decided_in_this_method": false}, "notes_on_the_results": {"notes": ["No barrier is given for O by vacancies in all three directions, since the search in the learned potential failed to reach the saddle of a hop that may decide the barrier. So DFT had no sound path to calculate. The search ran in the learned potential PET-OMat, in a supercell of 128 atoms that repeats every 9.9 Å, with the crystal's lattice held. The vacancy and its saddles were then relaxed again in a cell of 256 atoms (12.1 Å), whose energies are given. The vacancy is lowest at O2. It is 0.18 eV higher at O3 and 0.21 eV higher at O1. Energies are counted from the vacancy's lowest form. The vacancy's lowest hops are one from O3 to O3, of 3.02 Å along c, with its saddle at 1.62 eV; one from O3 to O1, of 2.89 Å, at 1.86 eV; one from O2 to O2, of 3.02 Å along c, at 2.29 eV; one from O3 to O3, of 2.77 Å along a, at 2.42 eV; one from O2 to O3, of 2.69 Å in the ab plane, at 2.77 eV. Of 13 candidate hops, 8 were followed to a saddle. As the potential relaxes them, without DFT, the hops that it followed to a saddle cross the crystal in all three directions at 2.86 eV, which is at best an upper limit. That figure doesn't count as a value. Halfway along, and roughly relaxed by the potential in the smaller cell, one hop whose saddle wasn't reached lies at 0.88 eV. The search broke down there, so that is no result. Its band had its highest image at 22.98 eV when given up, which is no result either. Every barrier, place, length and energy here, but the perfect crystal's, comes from structures that the learned potential relaxed and DFT didn't. Fixed settings of the search for hops, unless a run says otherwise: BFGS relaxes the defect's forms to 0.015 eV/Å or for 150 steps, whichever comes first. Each hop is first relaxed halfway along, in up to 5 of the roomiest ways past the atoms in between. Only hops that may bear on a barrier, and a few more, get a band, by one of those ways. Another way gets one only if its middle lies below that band's top, so a lower way can be missed. A band starts with 5 to 9 images between its ends, and has springs of 1 eV/Å² and the improved tangent. FIRE moves it to 0.3 eV/Å or for 25 steps, and then, with its top image climbing and looser limits for the others, to 0.04 eV/Å or for 80 steps. A band that passes a resting place is split there. A top image that hasn't settled is then moved on its own, by BFGS. A hop is given up if its ends relax to other places, if over 0.12 eV/Å is left on its top image, or if an atom jumps over 2.2 Å between images. In a larger cell BFGS relaxes each form and saddle to 0.01 eV/Å or for 110 steps, with a saddle kept from moving along its band. Any band still running 120 minutes into the search is stopped, and so is any relaxation at 180 minutes. In the supercell the potential has 1.62 eV for the saddle that limits its own easiest path, and on the same structures, with no atom moved, a second potential, MACE-MPA-0, has 0.96 eV.", "The remaining notes are on the crystal's structure and ground state.", "The magnetic order is undecided, since the lowest states are too close to rank with confidence. DFT often gives a metal weak moments that the real one lacks, so this one's may not be real."]}, "run_times": {"this_calculation": ["The learned potential PET-OMat, relaxations and nudged elastic bands for a vacancy's hops, then single points of the smaller cell in MACE-MPA-0 (127 atoms, at least 8 paths, minima and saddles relaxed again with 255 atoms): 37 min on 16 vCPUs (AMD EPYC)."]}}